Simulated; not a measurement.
{"formula": "NiNSe", "space_group": "P2_1/c", "property": "electric field gradients and quadrupole couplings", "method": {"name": "r²SCAN+rVV10", "program": "our DFT code", "known_error": "In our tests on 74 crystals, 83 quadrupole couplings of various elements lay typically 10% from the measured ones, and within 25% four times in five, though small ones can be far off."}, "notes": ["The gradients are for atoms at rest. Vzz is the tensor's principal value of largest size. A coupling is the size of eQVzz/h, for the isotope's tabulated quadrupole moment Q (Stone, IAEA, INDC(NDS)-0833, 2021).", "The gradient at Ni is less sure than the known error says. In our repeats of gradients over 0.3 × 10²¹ V/m² that passed our other checks, our DFT code's and VASP's sizes differed by over a quarter at 17 of 48 sites of Ni and 12 of 44 of Ir, against 4% of all others."], "caution": "Some of these results are doubtful; see the notes after them.", "structure": {"cell": {"a": 10.085, "b": 3.227, "c": 6.411, "beta": 95.3}, "sites": [["Ni", "4e", 0.072, 0.2499, 0.3856], ["N", "4e", 0.4581, 0.057, 0.4474], ["Se", "4e", 0.1618, 0.7501, 0.1488]], "relaxed_in": "r²SCAN+rVV10", "starting_structure": "a calculated one from the Alexandria database"}, "values": {"sites": {"Ni": {"Vzz_1e21_V_per_m2": -3.96, "asymmetry": 0.02, "isotope": "61Ni", "quadrupole_coupling_size_MHz": 15.5, "highest_NQR_line_MHz": 7.76}, "N": {"Vzz_1e21_V_per_m2": -11.4, "asymmetry": 0.0, "Vzz_axis": "towards a neighbouring N", "isotope": "14N", "quadrupole_coupling_size_MHz": 5.64, "highest_NQR_line_MHz": 4.23}, "Se": {"Vzz_1e21_V_per_m2": -4.26, "asymmetry": 0.03}}}, "ground_state": {"method": "r²SCAN+rVV10", "program": "our DFT code", "energy_above_hull_meV_per_atom": 130, "magnetic_order": "none"}, "notes_on_the_results": {"notes": ["Among the atoms of N, Vzz lies along 2 different directions.", "By Löwdin's projections, N's p orbital along the axis of Vzz holds 1.36 electrons, and the two across it 0.99 each on average. These counts move charge from anions to cations, so they compare only between sites with like neighbours, and to about 0.03 electron. In our tests such counts followed large changes of a gradient, but not always those of about 10%.", "At Ni and Se, a coarser mesh of k-points may change the gradient by up to a quarter, or by 0.04 × 10²¹ V/m² where it is small."]}, "run_times": {"this_property": ["Our DFT code, r²SCAN+rVV10 single point with electric field gradients, 2 runs (12 atoms): 14 s (432 k-points) and 24 s (880 k-points) on 16 vCPUs (AMD EPYC).", "Our DFT code, r²SCAN+rVV10 single point (12 atoms, 432 k-points): 26 s on 16 vCPUs (AMD EPYC).", "Together these used 17 vCPU-minutes."]}}